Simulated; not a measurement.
{"formula": "AgIn2GaSn", "space_group": "P4/nmm", "property": "Mössbauer parameters", "of": {"nucleus": "119Sn"}, "method": {"name": "r²SCAN", "program": "dft", "known_error": "In our tests its isomer shifts missed 27 measured ones by 0.12 mm/s on average, and its splittings were typically a quarter off, and too large for tin(II)."}, "notes": ["The parameters are for atoms at rest. Velocities are for the γ ray of 23.87 keV. The splitting has the sign of eQVzz, for the excited level's tabulated quadrupole moment Q of −132 mb (Stone, IAEA, INDC(NDS)-0833, 2021).", "The isomer shift is against CaSnO₃ or SnO₂, from the density at the nucleus by a straight line that is fitted to the measured shifts of 27 sites. How well it ranks similar crystals hasn't been tested.", "Spin–orbit coupling is left out, which can move the gradients at and beside In and Sn. In our tests it moved some heavy elements' by next to nothing, and Bi's in Bi₂Se₃ by over half.", "The remaining notes are on the crystal's structure and ground state.", "r²SCAN puts grey tin, the reference for Sn, about 0.1 eV per atom too far below white tin, the metal (against the real difference in Mehl et al., arXiv:2010.07168). So a metal's formation energy can be about 0.1 eV too high for each Sn atom, as our fit to measured intermetallics also finds, with a wide scatter. That changes its energy above the hull only where elemental Sn is a competing phase."], "structure": {"origin_choice": 2, "cell": {"a": 3.934, "c": 14.995}, "sites": [["Ag", "2c", 0.25, 0.25, 0.4449], ["In", "2c", 0.25, 0.25, 0.2508], ["In", "2c", 0.25, 0.25, 0.6312], ["Ga", "2a", 0.75, 0.25, 0], ["Sn", "2c", 0.25, 0.25, 0.8459]], "relaxed_in": "r²SCAN", "starting_structure": "a calculated one from the Alexandria database"}, "values": {"sites": {"Sn": {"isomer_shift_mm_per_s": 2.63, "quadrupole_splitting_mm_per_s": -0.17, "Vzz_1e21_V_per_m2": 2.04, "asymmetry": 0, "Vzz_axis": "along c (towards a neighbouring In)"}}}, "ground_state": {"method": "r²SCAN", "program": "dft", "energy_above_hull_meV_per_atom": 137, "magnetic_order": "none"}, "notes_on_the_results": {"notes": ["At Sn, a coarser mesh of k-points changes the quadrupole splitting by 0.04 mm/s.", "By Löwdin's projections, Sn's valence shell holds 1.46 s and 2.34 p electrons, of which the p orbital along the axis of Vzz holds 0.74 electrons, and the two across it 0.80 each on average. These counts move charge from anions to cations, so they compare only between sites with like neighbours, and to about 0.03 electron. In our tests an imbalance of under 0.2 electron followed the gradient poorly. In a few test crystals an s electron was worth about +3.6 mm/s of shift, and a p electron −0.4."]}, "run_times": {"this_property": ["r²SCAN single point with electric field gradients (10 atoms, 1,734 k-points): 10 s on 16 vCPUs (AMD EPYC).", "r²SCAN single point with electric field gradients (10 atoms, 768 k-points): 47 s on 4 vCPUs (Intel Xeon).", "r²SCAN single point (10 atoms, 392 k-points): 57 s on 4 vCPUs (Intel Xeon).", "Together these used 9.6 vCPU-minutes."]}}